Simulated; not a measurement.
{"material": "amorphous SiO₂/largely crystalline HfO₂ with an oxide layer of La, at 10.9×10¹⁴ cations/cm²", "family": "thinner and thicker dipole layers between amorphous silica and largely crystalline hafnia", "design": {"dopant": "La", "codopant": null, "share": 50, "cations": 12}, "added_cations_1e14_per_cm2": {"La": 10.88}, "method": "Learned potentials made this structure. NEP89 quenched the two films, and PET-MAD relaxed them, and then, with every mass set to 25 u, melted the middle of the stack at 5000 K, held it at 3200 K for 4.5 ps, cooled it to 1400 K in 9 ps and then to 100 K, and relaxed it. r²SCAN at 500 eV (PAW, Γ point, dipole correction) then relaxed it for up to 12 steps, towards 0.12 eV/Å. Atoms tagged 0 stayed where the potentials put them, and those tagged 2 moved as one body. The undoped stacks' and crystalline oxides' values were calculated beforehand in the DFT code, with the same PAW files. A threshold shift is the vacuum step of a blank, which is the same stack with a layer of HfO₂, less this stack's. The blank's layer has as many cations as this one. What HSE06 adds to the blank is taken from a blank with eight. No cell was tested for whether bonds still join the silica to the hafnia.", "check_against_measurements": "At this dose the method failed its check. With La, Al and Y, mean shifts from the blank were 0.37 V off, where predicting no shift gives 0.29, though the three came out in the measured order. From the stack with no layer, which wasn't the check's zero, they were 0.20 V off. The measured values were interpolated or scaled from other doses, and the other elements and quantities are unchecked at this one. Measured with La alone, in other stacks: −55 mV for each 10¹⁴/cm² (Suarez-Segovia et al., IEEE Electron Device Letters), and −0.35 V from a cap of unknown dose (Sato et al., VLSI Symposium 2008).", "limits": "There is no silicon channel, gate metal or fixed charge, and the layer was put at the interface by hand. The potentials have no explicit long-range electrostatics. PET-MAD's energies favour large dipoles more than r²SCAN's do, so it probably exaggerates differences between layers. The slab's free faces can set its gap. The melt's height is fixed by an assumed volume for each oxide, which the added thickness mostly repeats.", "note": "This is one small glass. Its step scatters from glass to glass by 0.6 to 1.2 V, depending on the layer, so only the mean of many is a prediction. A state's shares are as the DFT code divides it among the atoms, and another division would give other shares.", "zero_of_the_shifts": "The blank only adds HfO₂ to HfO₂, which should shift nothing, yet its vacuum step lies 0.41 ± 0.05 V from that of the stack with no layer, for an unknown cause. So the zero of these shifts is unsure by about that much, and those from the blank were mostly more negative than the measured ones.", "threshold_shift_of_all_cells_V": {"mean": -0.911, "standard_error": 0.063, "cells": 128, "mean_from_the_stack_with_no_layer": -0.501}, "r2SCAN": {"vacuum_step_hafnia_less_silica_eV": -0.656, "slab_gap_eV": 4.107, "highest_filled_state_shares": {"Si": 0.0, "O": 0.94, "Hf": 0.01, "La": 0.05}, "lowest_empty_state_shares": {"Si": 0.04, "O": 0.47, "Hf": 0.02, "La": 0.47}, "threshold_shift_V": -1.459, "largest_force_left_eV_per_angstrom": 0.1, "dopants": {"La": {"effective_coordination_number": 5.27, "oxygen_bond_angstrom": 2.424, "share_of_its_oxygens_on_Si": 0.42, "share_of_its_oxygens_on_Hf": 0.53}}, "Si_O_Si_bridges": 40, "oxygens_on_one_Si": 16, "O_O_bonds": 0}, "structure_from_the_learned_potentials": {"cell_angstrom": [10.5, 10.5, 31.0], "elements": "Si O Si O Si O Si Si O O O Si O Si O O O Si O O O O Si O Si O O O O Si O O O O O O Si Si Si Si Si O O O O O Si O O O O O O O O O Si O O O Si Si O O O Si O Si O O Si Si O O Hf Hf O O Hf O Hf O O O O Hf Hf O Hf O Hf O O Hf O O O O O Hf O Hf O O O O Hf O O O O Hf O O Hf O O Hf Hf O O Hf O Hf Hf O Hf O O O Hf O O O Hf O O O O O O Hf Hf O La O O La La O La La O O O O La O O O O O La La La O O O O La O La O La", "tags": "010100001111110111111101100110010010111010000111100000100001010011010010121221122121122112221112211121211111221211112211122212121221221222121222111111111111111111111111111111", "positions_angstrom": [[3.743, 9.258, 7.243], [5.133, 3.715, 10.974], [0.996, 9.025, 6.402], [4.244, 1.239, 10.968], [5.669, 6.847, 7.409], [3.729, 0.395, 7.457], [1.188, 6.043, 6.082], [9.689, 3.949, 5.851], [6.316, 10.102, 10.944], [4.986, 6.913, 12.296], [0.965, 7.447, 12.877], [8.738, 1.208, 9.283], [1.335, 7.532, 10.156], [1.469, 4.01, 10.775], [6.398, 7.084, 8.834], [8.612, 0.78, 14.817], [9.742, 6.334, 11.302], [8.069, 9.817, 18.064], [0.322, 4.405, 9.734], [8.825, 10.309, 10.083], [9.126, 7.502, 14.311], [1.83, 5.408, 11.545], [3.985, 4.706, 6.204], [0.726, 3.012, 11.79], [5.192, 0.255, 11.9], [5.349, 4.508, 5.278], [6.988, 3.467, 7.112], [8.963, 2.347, 10.426], [3.444, 7.789, 14.282], [10.188, 5.199, 8.516], [9.614, 4.097, 7.478], [4.178, 9.546, 12.423], [8.946, 6.193, 8.801], [3.477, 3.138, 6.442], [6.056, 8.442, 14.007], [4.702, 2.614, 8.524], [0.116, 8.039, 14.133], [7.831, 9.566, 11.082], [4.274, 2.67, 10.126], [4.295, 1.884, 7.139], [9.619, 2.6, 11.903], [2.595, 9.152, 6.094], [4.532, 5.652, 7.454], [8.241, 4.316, 5.145], [0.747, 9.041, 8.012], [2.736, 3.287, 10.108], [0.82, 6.732, 11.443], [7.957, 8.013, 10.774], [8.764, 3.438, 12.919], [8.18, 1.117, 6.107], [0.695, 7.567, 5.735], [9.844, 1.242, 8.117], [0.072, 10.287, 5.913], [0.232, 5.026, 5.265], [1.716, 10.094, 10.489], [2.716, 5.594, 5.678], [6.854, 4.629, 5.96], [5.634, 1.477, 6.327], [7.288, 1.22, 8.518], [8.381, 9.057, 19.51], [9.772, 1.103, 6.465], [9.272, 0.096, 13.551], [5.046, 8.304, 6.907], [3.22, 8.6, 8.636], [7.276, 5.589, 10.945], [8.407, 6.523, 10.299], [6.85, 6.189, 6.47], [1.726, 8.958, 9.378], [0.929, 5.877, 7.693], [10.278, 2.436, 5.667], [4.633, 8.155, 13.289], [7.044, 1.832, 7.022], [4.338, 4.162, 16.206], [3.032, 3.032, 23.842], [3.627, 3.185, 21.219], [1.784, 6.524, 25.428], [5.887, 4.778, 25.852], [6.893, 4.808, 14.596], [10.236, 7.941, 20.229], [0.637, 4.774, 25.855], [1.784, 3.026, 25.428], [9.444, 7.809, 22.042], [8.282, 3.025, 23.842], [3.631, 6.233, 19.706], [10.272, 3.568, 19.754], [9.696, 8.274, 24.324], [7.034, 3.026, 25.429], [6.36, 4.339, 18.415], [8.941, 0.514, 20.356], [0.639, 8.274, 25.848], [4.446, 8.278, 24.324], [5.561, 10.028, 24.039], [7.182, 0.21, 21.343], [8.248, 4.216, 19.303], [4.076, 1.221, 17.428], [0.639, 1.276, 25.851], [8.281, 6.529, 23.842], [4.209, 10.335, 20.297], [4.162, 8.291, 22.136], [8.058, 6.226, 21.811], [3.08, 4.78, 25.8], [3.152, 6.476, 21.605], [0.31, 6.522, 24.039], [2.891, 2.667, 13.83], [8.857, 4.515, 17.449], [9.574, 1.632, 22.036], [5.826, 9.145, 21.09], [8.698, 6.151, 19.889], [0.312, 3.026, 24.038], [3.03, 10.025, 23.84], [2.34, 10.35, 15.223], [9.696, 4.774, 24.325], [1.947, 4.644, 21.209], [3.809, 3.35, 19.253], [4.532, 9.944, 18.342], [2.888, 6.477, 16.907], [8.331, 1.28, 25.8], [1.783, 10.024, 25.425], [2.776, 8.406, 16.119], [5.121, 1.979, 21.898], [6.626, 7.49, 21.663], [9.697, 1.277, 24.324], [5.888, 1.276, 25.854], [7.032, 6.527, 25.427], [7.088, 2.453, 21.937], [3.081, 8.276, 25.799], [0.381, 3.296, 21.587], [3.08, 1.278, 25.793], [1.573, 7.678, 21.12], [8.328, 4.777, 25.797], [4.446, 4.778, 24.325], [9.699, 4.769, 22.283], [8.332, 8.277, 25.8], [8.28, 10.028, 23.843], [5.114, 3.0, 17.525], [5.56, 3.027, 24.04], [3.031, 6.527, 23.842], [5.889, 8.279, 25.851], [4.33, 4.842, 22.205], [0.308, 10.025, 24.038], [7.171, 4.36, 21.381], [4.448, 1.276, 24.323], [7.034, 10.027, 25.429], [5.56, 6.528, 24.037], [2.271, 10.013, 21.518], [10.33, 4.999, 15.211], [10.035, 1.145, 12.58], [8.6, 3.377, 15.367], [5.179, 3.209, 14.046], [9.121, 0.568, 18.259], [2.042, 4.721, 15.131], [5.024, 5.93, 10.272], [5.688, 1.001, 13.232], [7.854, 2.309, 20.058], [0.861, 7.776, 15.53], [1.628, 3.377, 16.916], [1.739, 4.977, 18.726], [4.764, 8.683, 16.677], [8.184, 8.852, 16.781], [8.218, 9.773, 12.644], [0.07, 9.654, 13.845], [0.189, 9.931, 20.425], [5.04, 6.478, 17.975], [9.454, 6.688, 16.75], [6.468, 10.285, 15.457], [0.361, 6.955, 18.544], [2.005, 1.965, 21.4], [6.568, 0.009, 17.94], [2.564, 9.52, 17.885], [2.086, 0.647, 12.858], [6.275, 2.246, 15.938], [7.396, 6.447, 13.239], [5.549, 8.374, 19.278], [1.773, 1.103, 17.024]]}, "structure_after_r2SCAN": {"cell_angstrom": [10.5, 10.5, 31.0], "elements": "Si O Si O Si O Si Si O O O Si O Si O O O Si O O O O Si O Si O O O O Si O O O O O O Si Si Si Si Si O O O O O Si O O O O O O O O O Si O O O Si Si O O O Si O Si O O Si Si O O Hf Hf O O Hf O Hf O O O O Hf Hf O Hf O Hf O O Hf O O O O O Hf O Hf O O O O Hf O O O O Hf O O Hf O O Hf Hf O O Hf O Hf Hf O Hf O O O Hf O O O Hf O O O O O O Hf Hf O La O O La La O La La O O O O La O O O O O La La La O O O O La O La O La", "tags": "010100001111110111111101100110010010111010000111100000100001010011010010121221122121122112221112211121211111221211112211122212121221221222121222111111111111111111111111111111", "positions_angstrom": [[3.743, 9.258, 7.243], [5.129, 3.32, 11.081], [0.996, 9.025, 6.402], [4.136, 0.888, 10.73], [5.669, 6.847, 7.409], [3.729, 0.395, 7.457], [1.188, 6.043, 6.082], [9.689, 3.949, 5.851], [6.259, 9.856, 10.726], [4.964, 6.445, 12.056], [0.968, 7.491, 12.716], [8.731, 1.123, 9.276], [1.33, 7.421, 10.047], [1.441, 3.922, 10.772], [6.398, 7.084, 8.834], [8.504, 0.583, 14.792], [9.816, 6.153, 11.255], [7.977, 9.368, 17.742], [0.391, 4.32, 9.637], [8.784, 10.174, 9.992], [9.055, 7.302, 14.015], [1.875, 5.328, 11.496], [3.985, 4.706, 6.204], [0.571, 3.098, 11.834], [5.056, -0.131, 11.665], [5.349, 4.508, 5.278], [6.988, 3.467, 7.112], [8.939, 2.245, 10.423], [3.411, 7.311, 13.987], [10.188, 5.199, 8.516], [9.614, 4.097, 7.478], [4.105, 9.082, 12.096], [8.946, 6.193, 8.801], [3.477, 3.138, 6.442], [6.005, 8.071, 13.695], [4.702, 2.614, 8.524], [0.012, 7.918, 13.965], [7.784, 9.426, 10.999], [4.213, 2.416, 10.136], [4.295, 1.884, 7.139], [9.513, 2.569, 11.913], [2.595, 9.152, 6.094], [4.532, 5.652, 7.454], [8.241, 4.316, 5.145], [0.747, 9.041, 8.012], [2.698, 3.097, 10.178], [0.868, 6.643, 11.365], [8.01, 7.857, 10.865], [8.521, 3.358, 12.853], [8.18, 1.117, 6.107], [0.695, 7.567, 5.735], [9.844, 1.242, 8.117], [0.072, 10.287, 5.913], [0.232, 5.026, 5.265], [1.631, 9.984, 10.486], [2.716, 5.594, 5.678], [6.854, 4.629, 5.96], [5.634, 1.477, 6.327], [7.288, 1.22, 8.518], [8.29, 8.528, 19.142], [9.772, 1.103, 6.465], [9.178, 0.022, 13.482], [5.046, 8.304, 6.907], [3.22, 8.6, 8.636], [7.382, 5.352, 10.815], [8.467, 6.416, 10.319], [6.85, 6.189, 6.47], [1.718, 8.876, 9.354], [0.929, 5.877, 7.693], [10.278, 2.436, 5.667], [4.592, 7.719, 12.995], [7.044, 1.832, 7.022], [4.164, 3.702, 16.048], [2.883, 2.448, 23.548], [3.479, 2.614, 20.926], [1.634, 5.94, 25.134], [5.738, 4.195, 25.558], [6.777, 4.579, 14.72], [10.097, 7.404, 19.979], [0.488, 4.191, 25.561], [1.635, 2.443, 25.134], [9.291, 7.275, 21.791], [8.133, 2.442, 23.548], [3.458, 5.678, 19.388], [10.14, 2.957, 19.499], [9.546, 7.69, 24.03], [6.885, 2.443, 25.135], [6.292, 3.814, 18.136], [8.816, -0.021, 20.07], [0.49, 7.691, 25.555], [4.297, 7.695, 24.03], [5.412, 9.444, 23.745], [7.06, -0.359, 21.038], [8.141, 3.701, 19.09], [4.005, 0.703, 17.144], [0.49, 0.693, 25.557], [8.132, 5.946, 23.548], [4.105, 9.783, 20.017], [4.02, 7.709, 21.832], [7.913, 5.685, 21.544], [2.931, 4.196, 25.506], [3.019, 5.906, 21.299], [0.16, 5.939, 23.745], [2.848, 2.383, 13.585], [8.874, 4.138, 17.308], [9.421, 1.069, 21.76], [5.693, 8.585, 20.793], [8.62, 5.63, 19.664], [0.163, 2.443, 23.744], [2.881, 9.442, 23.547], [2.377, 9.906, 14.909], [9.547, 4.191, 24.031], [1.806, 4.065, 20.919], [3.662, 2.793, 18.969], [4.453, 9.43, 18.06], [2.736, 6.012, 16.537], [8.182, 0.696, 25.506], [1.634, 9.441, 25.132], [2.738, 7.943, 15.808], [4.994, 1.43, 21.58], [6.471, 6.922, 21.368], [9.548, 0.693, 24.03], [5.739, 0.693, 25.56], [6.883, 5.944, 25.133], [6.953, 1.896, 21.645], [2.932, 7.693, 25.505], [0.256, 2.713, 21.328], [2.931, 0.695, 25.5], [1.419, 7.093, 20.861], [8.179, 4.194, 25.503], [4.297, 4.194, 24.031], [9.563, 4.19, 21.993], [8.182, 7.694, 25.506], [8.131, 9.444, 23.549], [4.989, 2.495, 17.292], [5.411, 2.443, 23.746], [2.882, 5.943, 23.548], [5.74, 7.696, 25.557], [4.181, 4.27, 21.908], [0.158, 9.442, 23.744], [7.044, 3.817, 21.11], [4.299, 0.693, 24.029], [6.885, 9.443, 25.135], [5.411, 5.945, 23.743], [2.148, 9.43, 21.22], [10.19, 4.725, 14.987], [9.975, 1.146, 12.628], [8.477, 3.036, 15.343], [5.113, 2.887, 13.847], [9.052, 0.089, 17.978], [1.906, 4.278, 14.872], [5.185, 5.491, 10.083], [5.43, 0.615, 13.034], [7.71, 1.773, 19.775], [0.721, 7.588, 15.362], [1.374, 2.851, 16.599], [1.503, 4.432, 18.456], [4.706, 8.195, 16.383], [8.062, 8.459, 16.421], [8.079, 9.817, 12.543], [-0.06, 9.544, 13.752], [0.059, 9.384, 20.165], [4.882, 5.919, 17.645], [9.366, 6.346, 16.501], [6.33, 9.903, 15.174], [0.263, 6.461, 18.292], [1.871, 1.379, 21.114], [6.475, -0.446, 17.673], [2.492, 9.011, 17.601], [2.056, 0.316, 12.739], [6.143, 1.839, 15.677], [7.408, 5.982, 13.173], [5.457, 7.834, 18.971], [1.656, 0.59, 16.768]]}, "run_times": ["melt and quench of 2 cells with the learned potential PET-MAD, 64 runs (174 atoms): 2,395 to 6,739 s each on 4 vCPUs (AMD EPYC, Intel Xeon).", "r²SCAN relaxation, 128 runs (174 atoms): 139 to 1,175 s each on 16 vCPUs (AMD EPYC, Intel Xeon).", "HSE06 single point, 4 runs (174 atoms): 492 to 1,382 s each on 16 vCPUs (AMD EPYC, Intel Xeon)."]}